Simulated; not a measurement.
{"formula": "Pt3Ga7", "space_group": "Im-3m", "property": "shifts of the vibrations at Γ with pressure", "method": {"name": "harmonic modes at Γ, from force constants by perturbation theory in r²SCAN, in cells with 2% less and more volume, with the shape and atoms relaxed", "program": "The DFT code, with our own scripts for the modes and their slopes", "known_error": "In our only test on a metal, Sb, the slope was nearly twice the measured one, while in 14 insulators without moments, half of 62 measured slopes, all under 10 cm⁻¹ per GPa, were met within 0.4."}, "notes": ["A Grüneisen parameter is −d ln ν/d ln V, and a slope is that times the frequency over the bulk modulus, both at zero pressure and 0 K.", "In our tests, two codes' Grüneisen parameters differed by up to 0.15 for lines above 170 cm⁻¹, and mostly by up to 0.4 for those from 90 to 150, and none under 90 was compared. For a line near 90 cm⁻¹ that pressure softens fast, they were −5.9 and −4.4.", "In our tests on 20 non-magnetic metals in r²SCAN, 1.5 times the k-points along each axis changed the highest line's Grüneisen parameter by 3% or less in 18, and by 10 and 14% in the other two.", "The k-points can move a metal's low modes far: in our tests a denser mesh raised one by half in one metal, and made a large imaginary one real in another.", "The values leave out spin–orbit coupling."], "caution": "Some of these results are doubtful; see the notes after them.", "structure": {"cell": {"a": 8.797}, "sites": [["Pt", "12e", 0.3412, 0, 0], ["Ga", "12d", 0.25, 0, 0.5], ["Ga", "16f", 0.1642, 0.1642, 0.1642]], "relaxed_in": "r²SCAN", "starting_structure": "a calculated one from the Materials Project"}, "values": {"highest_mode_slope_cm-1_per_GPa": 3.9, "highest_mode_gruneisen_parameter": 2.11, "least_gruneisen_parameter_of_modes_from_50_cm-1": -0.6, "modes": [{"frequency_cm-1": 72, "symmetry": "A2u", "allowed_in": "neither Raman nor infrared", "gruneisen_parameter": 1.2, "slope_cm-1_per_GPa": 0.7, "kinetic_energy_and_motion": "Ga 100%"}, {"frequency_cm-1": 73, "symmetry": "T1g", "allowed_in": "neither Raman nor infrared", "gruneisen_parameter": -0.6, "slope_cm-1_per_GPa": -0.3, "kinetic_energy_and_motion": "Ga 72%, Pt 28%"}, {"frequency_cm-1": 81, "symmetry": "T2u", "allowed_in": "neither Raman nor infrared", "gruneisen_parameter": 2.2, "slope_cm-1_per_GPa": 1.4, "kinetic_energy_and_motion": "Ga 97%"}, {"frequency_cm-1": 86, "symmetry": "T1u", "allowed_in": "infrared", "gruneisen_parameter": 0.2, "slope_cm-1_per_GPa": 0.2, "kinetic_energy_and_motion": "Ga 55%, Pt 45%"}, {"frequency_cm-1": 91, "symmetry": "T1g", "allowed_in": "neither Raman nor infrared", "gruneisen_parameter": 2.7, "slope_cm-1_per_GPa": 1.9, "kinetic_energy_and_motion": "Ga 56%, Pt 44%"}, {"frequency_cm-1": 100, "symmetry": "T2g", "allowed_in": "Raman", "gruneisen_parameter": 0.7, "slope_cm-1_per_GPa": 0.6, "kinetic_energy_and_motion": "Ga 58%, Pt 42%"}, {"frequency_cm-1": 103, "symmetry": "T2u", "allowed_in": "neither Raman nor infrared", "gruneisen_parameter": 1.3, "slope_cm-1_per_GPa": 1.1, "kinetic_energy_and_motion": "Pt 80%, Ga 20%"}, {"frequency_cm-1": 116, "symmetry": "T2g", "allowed_in": "Raman", "gruneisen_parameter": 2.6, "slope_cm-1_per_GPa": 2.4, "kinetic_energy_and_motion": "Ga 53%, Pt 47%"}, {"frequency_cm-1": 116, "symmetry": "Eg", "allowed_in": "Raman", "gruneisen_parameter": 1.5, "slope_cm-1_per_GPa": 1.4, "kinetic_energy_and_motion": "Pt 64%, Ga 36%"}, {"frequency_cm-1": 121, "symmetry": "T1u", "allowed_in": "infrared", "gruneisen_parameter": 2.3, "slope_cm-1_per_GPa": 2.2, "kinetic_energy_and_motion": "Ga 59%, Pt 41%"}, {"frequency_cm-1": 122, "symmetry": "T1u", "allowed_in": "infrared", "gruneisen_parameter": 1.9, "slope_cm-1_per_GPa": 1.8, "kinetic_energy_and_motion": "Ga 67%, Pt 33%"}, {"frequency_cm-1": 148, "symmetry": "Eu", "allowed_in": "neither Raman nor infrared", "gruneisen_parameter": 2.5, "slope_cm-1_per_GPa": 2.9, "kinetic_energy_and_motion": "Ga 100%"}, {"frequency_cm-1": 151, "symmetry": "T2g", "allowed_in": "Raman", "gruneisen_parameter": 2.7, "slope_cm-1_per_GPa": 3.1, "kinetic_energy_and_motion": "Ga 98%"}, {"frequency_cm-1": 159, "symmetry": "A1g", "allowed_in": "Raman", "gruneisen_parameter": 2.0, "slope_cm-1_per_GPa": 2.5, "kinetic_energy_and_motion": "Pt 91%"}, {"frequency_cm-1": 165, "symmetry": "T1g", "allowed_in": "neither Raman nor infrared", "gruneisen_parameter": 2.5, "slope_cm-1_per_GPa": 3.2, "kinetic_energy_and_motion": "Ga 72%, Pt 28%"}, {"frequency_cm-1": 179, "symmetry": "A2g", "allowed_in": "neither Raman nor infrared", "gruneisen_parameter": 2.84, "slope_cm-1_per_GPa": 4.0, "kinetic_energy_and_motion": "Ga 100%"}, {"frequency_cm-1": 183, "symmetry": "T2g", "allowed_in": "Raman", "gruneisen_parameter": 2.17, "slope_cm-1_per_GPa": 3.1, "kinetic_energy_and_motion": "Ga 91%"}, {"frequency_cm-1": 193, "symmetry": "T1u", "allowed_in": "infrared", "gruneisen_parameter": 1.97, "slope_cm-1_per_GPa": 3.0, "kinetic_energy_and_motion": "Ga 90%"}, {"frequency_cm-1": 194, "symmetry": "T2u", "allowed_in": "neither Raman nor infrared", "gruneisen_parameter": 2.23, "slope_cm-1_per_GPa": 3.4, "kinetic_energy_and_motion": "Ga 83%, Pt 17%"}, {"frequency_cm-1": 212, "symmetry": "A1g", "allowed_in": "Raman", "gruneisen_parameter": 2.13, "slope_cm-1_per_GPa": 3.5, "kinetic_energy_and_motion": "Ga 91%"}, {"frequency_cm-1": 214, "symmetry": "Eg", "allowed_in": "Raman", "gruneisen_parameter": 1.84, "slope_cm-1_per_GPa": 3.1, "kinetic_energy_and_motion": "Ga 74%, Pt 26%"}, {"frequency_cm-1": 221, "symmetry": "T1u", "allowed_in": "infrared", "gruneisen_parameter": 2.35, "slope_cm-1_per_GPa": 4.0, "kinetic_energy_and_motion": "Ga 83%, Pt 17%"}, {"frequency_cm-1": 237, "symmetry": "Eg", "allowed_in": "Raman", "gruneisen_parameter": 2.11, "slope_cm-1_per_GPa": 3.9, "kinetic_energy_and_motion": "Ga 90%"}], "bulk_modulus_GPa": 128}, "ground_state": {"method": "r²SCAN", "program": "dft", "energy_above_hull_meV_per_atom": 9, "magnetic_order": "none"}, "notes_on_the_results": {"notes": ["If it's really a metal, free electrons largely hide the infrared lines.", "A separate calculation of its harmonic spectrum, by frozen waves, found no imaginary mode at its own wavevectors."]}, "run_times": {"this_property": ["r²SCAN relaxation in a fixed cell, 3 runs (20 atoms, 7×7×7 k-mesh): from 14 s (2 steps) to 17 s (4 steps) on 16 vCPUs (AMD EPYC), summing to 47 s.", "r²SCAN DFPT Γ-point phonons with their ground state, 3 runs (20 atoms, 7×7×7 k-mesh): 43 to 46 min each on 16 vCPUs (AMD EPYC), summing to 2.2 h.", "Together these used 36 vCPU-hours."]}}